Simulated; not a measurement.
{"property": "XPS core-level shifts at a defect", "host": "wurtzite AlN", "formula": "AlN", "space_group": "P6_3mc", "defect": "S on a site of N next to Zn on a site of Al", "symbol": "S_N–Zn_Al(0)", "charge": 0, "series": ["Core-level shifts of S in wurtzite AlN", "Core-level shifts of Zn in wurtzite AlN", "Core-level shifts of the host's atoms around a guest on a site of N next to Zn on a site of Al in wurtzite AlN"], "method": "Every value is calculated by DFT, and not measured, in the plane-wave PAW program VASP 6.6.1. The cell has 160 sites, on a lattice from r²SCAN in our DFT code, with one mean-value k-point, a cutoff of 410 eV, a finer grid for the density than usual and the PAW files Al_GW, N, S_GW and Zn. The start is the lowest state of this charge in an earlier search of many sites, shapes and spins, in r²SCAN and HSE06. Its relaxation is in the meta-GGA r²SCAN, as a closed shell. That state's bonds, charges and core levels are used to choose at most three atoms, within 5.5 Å of the defect. On that structure, r²SCAN, the screened hybrid HSE06 and the GGA PBEsol give each one's binding energy as the difference of two total energies (ΔSCF), without and with a whole core hole. Its electron leaves the cell, the valence electrons relax, and the atoms and the other core electrons are held. The hole has no spin, and there is no spin–orbit coupling. Such an energy holds a constant of the PAW file, so only its shift is given, from a reference in the same supercell. Our own code aligns each cell with the perfect one by its far atoms' core levels, and takes out the potential of a charged defect's images, as Kumagai and Oba's point charges (Phys. Rev. B 89, 195205) in the crystal's calculated static permittivity. Bader charges are from critic2, with the smooth valence density summed in the whole density's basins, so they can differ from all-electron ones. The warm-ups start from neutral atoms' density, which in a charged cell draws a harmless warning from VASP's mixer (BRMIX).", "definitions": "A positive shift is to a higher binding energy. It's that between two peaks of one sample, with one Fermi level, in the limit of few defects. A defect that moves the Fermi level also moves all the peaks together, which isn't counted. A charged defect's own potential is counted, with no screening by free carriers or by a nearby defect of the other sign. The initial-state part is from the Kohn–Sham core level in the ground state, and the screening part is the rest, which is negative where the electrons screen the hole better than at the reference. The final state is the one that an SCF with a closed shell reached, and there are no satellites, widths or intensities. Few atoms lie beside a dilute defect, so a shift doesn't show that its peak could be seen. A small v is a vacancy.", "lab_check": "This method missed its lab check, whose mark was a mean miss of 25%. On 36 shifts of a host's atom with one or two known bonds changed, r²SCAN's mean miss was 0.63 eV, or 56% of the measured shifts' mean size (59% in HSE06 and 52% in PBEsol). Of the 34 that were measured at 0.3 eV or more, it gave 33 the right sign and 1 almost no shift, but it gave the smaller shift of Si–H in silicon the wrong sign. All are lines of O, C, Si, Ge or As, so no metal's line was checked, and none was measured at a lone defect in a bulk crystal. They are of the same bond at a surface, at an interface or in a film, where its strain, screening and charge differ. Our shift was too large in 13 of the 14 where our defect was charged (mostly O–H), and too small in 15 of the 22 where it was neutral. On 6 shifts between two forms of a guest, mostly in heavily doped or implanted samples, r²SCAN's mean miss was 2.55 eV (89%), with every sign right. Most of that miss is from two shifts in SiO₂ between forms of opposite charge, which it made about 2.5 times too large.", "known_error": "In our tests in r²SCAN, a cell about twice as large moved 35 shifts at 16 charged defects by a mean 0.02 eV (1.5% of their mean size) and at most 0.08, and 12 shifts at 6 neutral ones by a mean 0.04 eV (6%) and at most 0.15, at a deep defect in silicon. A cutoff of 600 eV with harder PAW files for the light elements moved 20 shifts by a mean 0.01 eV (0.7%). Like atoms' core levels in the perfect cells differ by up to 0.04 eV, and mostly by under 0.01, so a shift of under 0.1 eV means little. Searching 61 defects again, with three times the random moves, found a lower state at 7 of their 183 stable charges (4%).", "notes": ["In our tests on a few gas molecules, the frozen core of this PAW file for S made S 2p shifts about 6% larger than all-electron ΔSCF's in PySCF.", "In our tests on a few gas molecules, the frozen core of this PAW file for Al put two Al 2p shifts a mean 0.15 eV (12%) off all-electron ΔSCF's in PySCF."], "lines": [{"line": "S 2p", "atom": "S1", "which": "the defect's own S", "neighbours_in_r²SCAN": "3 Al at 2.18 to 2.23 Å and 1 Zn at 2.25 Å", "Bader_charge_in_r²SCAN_e": -1.57, "against": "the line of S_N(+1) in the same crystal", "shift_eV": {"r²SCAN": -0.85, "HSE06": -0.85, "PBEsol": -0.81}, "agreement_between_methods": "The three methods agree on the sign. They span 0.04 eV, or 5% of their mean size.", "parts_in_r²SCAN_eV": {"initial_state": -0.79, "screening": -0.06}, "alignment_and_images_included_in_r²SCAN_eV": -0.45, "reference_sites_in_r²SCAN": [{"neighbours": "4 Al at 2.21 to 2.26 Å", "Bader_charge_e": -1.69}]}, {"line": "Zn 2p", "atom": "Zn2", "which": "the defect's own Zn", "neighbours_in_r²SCAN": "3 N at 1.97 to 1.98 Å and 1 S at 2.25 Å", "Bader_charge_in_r²SCAN_e": 1.02, "against": "the line of Zn_Al(-1) in the same crystal", "shift_eV": {"r²SCAN": 0.88, "HSE06": 0.87, "PBEsol": 0.86}, "agreement_between_methods": "The three methods agree on the sign. They span 0.02 eV, or 2% of their mean size.", "parts_in_r²SCAN_eV": {"initial_state": 1.15, "screening": -0.27}, "alignment_and_images_included_in_r²SCAN_eV": 0.48, "reference_sites_in_r²SCAN": [{"neighbours": "4 N at 2.02 to 2.03 Å", "Bader_charge_e": 1.08}]}, {"line": "Al 2p", "atom": "Al8", "which": "the Al whose bonds the defect changes most, or one of several such, which is on or near a site of its own, 2.2 Å from the nearest part of the defect", "neighbours_in_r²SCAN": "3 N at 1.86 Å and 1 S at 2.23 Å", "Bader_charge_in_r²SCAN_e": 2.4, "against": "the line of Al in the perfect crystal", "shift_eV": {"r²SCAN": 0.21, "HSE06": 0.23, "PBEsol": 0.18}, "agreement_between_methods": "The three methods agree on the sign. They span 0.05 eV, or 24% of their mean size.", "parts_in_r²SCAN_eV": {"initial_state": 0.31, "screening": -0.1}, "alignment_and_images_included_in_r²SCAN_eV": 0.03, "reference_sites_in_r²SCAN": [{"neighbours": "4 N at 1.89 to 1.90 Å", "Bader_charge_e": 2.41}]}], "structure_in_r²SCAN": {"shape": "One S lies on a 4-fold site of N, with 3 Al at 2.18 to 2.23 Å and 1 Zn at 2.25 Å. One Zn lies 0.36 Å from a 4-fold site of Al, with 3 N at 1.97 to 1.98 Å and 1 S at 2.25 Å. Those two atoms are 2.25 Å apart.", "largest_force_eV_per_Å": 0.02, "triplet_above_the_closed_shell_at_this_structure_and_k_point_eV": 5.45, "nearest_and_most_shifted_atoms": {"columns": "atom, x, y and z (Å from the defect's middle), Bader charge (e), and initial-state shift (eV; Al 2p, N 1s, S 2p and Zn 2p) from its own site in the perfect crystal, or for one of the defect's own atoms from its reference", "rows": ["S1 -0.912 -0.529 -0.386 -1.57 -0.79", "Zn2 0.912 0.529 0.386 +1.02 +1.15", "N3 2.320 -0.602 -0.392 -2.23 -0.41", "N4 0.642 2.318 -0.389 -2.23 -0.39", "N5 0.640 0.371 2.343 -2.24 -0.29", "Al6 -2.695 0.496 0.347 +2.39 +0.22", "Al7 -0.923 -2.589 0.342 +2.39 +0.24", "Al8 -0.917 -0.531 -2.612 +2.40 +0.31", "Al9 3.761 0.352 0.244 +2.41 -0.28", "Al10 2.194 3.088 0.243 +2.41 -0.28", "Al11 2.190 -0.540 2.777 +2.41 -0.20", "Al12 0.627 2.169 2.779 +2.41 -0.20", "N13 0.669 0.387 -2.905 -2.41 -0.02", "Al14 0.635 2.171 -2.243 +2.42 -0.18", "Al15 2.195 -0.536 -2.246 +2.41 -0.18", "N16 -0.922 -2.369 -2.903 -2.41 +0.07", "N17 -0.922 -0.534 -5.295 -2.42 +0.31"]}, "references": {"S_N(+1)": "One S lies on a 4-fold site of N, with 4 Al at 2.21 to 2.26 Å.", "Zn_Al(-1)": "One Zn lies on a 4-fold site of Al, with 4 N at 2.02 to 2.03 Å."}, "primitive_cell_Å": ["3.1071 0.0000 0.0000", "-1.5536 2.6908 0.0000", "0.0000 0.0000 4.9789"], "supercell_matrix": [[-4, 0, 0], [1, -2, 2], [2, 5, 0]], "nearest_image_Å": 12.4}, "run_times": ["r²SCAN relaxation in VASP, with core levels and a triplet's single point, 3 runs (160 atoms): 300 to 451 s each on 16 vCPUs (AMD EPYC, Intel Xeon).", "r²SCAN relaxation of the perfect cell in VASP, with core levels (160 atoms): 212 s on 16 vCPUs (AMD EPYC).", "r²SCAN single point in VASP, and its Bader charges in critic2, 4 runs (160 atoms): 268 to 437 s each on 16 vCPUs (AMD EPYC, Intel Xeon).", "r²SCAN single points without a core hole and with each, in VASP, from a semilocal warm-up, 5 runs (160 atoms): 285 to 976 s each on 16 vCPUs (AMD EPYC, Intel Xeon).", "HSE06 single point without a core hole, in VASP, from a semilocal warm-up, 4 runs (160 atoms): 453 to 705 s each on 16 vCPUs (AMD EPYC).", "HSE06 single point with a core hole, in VASP, from a semilocal warm-up, 7 runs (160 atoms): 332 to 690 s each on 16 vCPUs (AMD EPYC, Intel Xeon).", "PBEsol single points without a core hole and with each, in VASP, from a semilocal warm-up, 5 runs (160 atoms): 110 to 632 s each on 16 vCPUs (AMD EPYC).", "PBEsol single point without a core hole, in VASP, from a semilocal warm-up (160 atoms): 184 s on 16 vCPUs (AMD EPYC)."]}